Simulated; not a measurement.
{"reaction": "Ga(NH2) → Ga + NH2", "what": "Loss of NH2 from amidogallium as a radical, in the gas", "ligands": {"NH2": "amido"}, "about": "Each species is calculated as one uncharged molecule in vacuum, in its lowest form found, whatever its form in a real solid, liquid or vapour. Molecules are chosen to fill series, and some have never been made.", "series": ["Loss of NH2 from M(NH2) as a radical, in the gas", "Loss of X from GaX as a radical, in the gas"], "method": {"program": "The DFT code, in Gaussian basis sets, with all electrons and scalar relativity (X2C).", "structures": "Shapes, conformers and spins were searched with the learned potential OrbMol-v2. The lowest few of each spin were then relaxed in PBE0-D3(BJ), which also gave the harmonic vibrations. That used x2c-TZVPPall on C and H, and the energies' basis on other atoms.", "energies": "Single points on those structures, each with a search for lower electronic states, in x2c-TZVPPall (quadruple zeta from K on) with added diffuse functions, and with no counterpoise correction. Open shells are unrestricted, and so is a singlet where that lowers it. Each species has the spin that is lowest in ωB97M-V, which is the main method. ωB97M(2) is a double hybrid.", "CCSD(T)": "On restricted Hartree–Fock orbitals, in x2c-TZVPPall, plus MP2's change on going to x2c-QZVPPall with added diffuse functions. Hf to Hg instead have cc-pwCVTZ-PP and cc-pwCVQZ-PP, with core potentials. The valence is correlated, with any shells just under it, and the rest is frozen. It isn't extrapolated to a complete basis.", "thermal_terms": "An ideal gas at 1 bar, of rigid rotors with PBE0-D3(BJ)'s unscaled harmonic vibrations. The entropy of modes under about 100 cm⁻¹ is damped by Grimme's formula. Only one conformer counts, so entropies and free energies of floppy molecules are rough. All the methods share these terms, and the spin–orbit shift.", "charges_and_bond_orders": "Intrinsic charges and spin populations come from the DFT code's own form of intrinsic atomic orbitals, and bond orders are Wiberg–Mayer indices in similar orbitals.", "spin_orbit_coupling": "Only degenerate radicals' first-order lowering is counted, from their PBE0 orbitals, or for a free atom from the DFT code's built-in PBE atom."}, "check_against_measurements": "This reaction counts as unchecked, as the check had too few cases like it. On 36 measured main-group bond enthalpies (nearly all to H, halogens or alkyls, and none of them to Ga or In), ωB97M-V is off by a mean of 10 kJ/mol (3.1%), and passes the marks that were set beforehand.", "check_of_the_search": "Of 139 random reactions that were searched again, with 2.5 times the effort and other random starts, 0 of 263 species and 2 of 32 saddles came out over 4 kJ/mol lower. The largest fall in a barrier was 41 kJ/mol (13%). The reaction enthalpies moved by a mean of 0.1 kJ/mol (0.04%). That leaves out 1 whose repeat hadn't ended.", "products_less_reactants": {"enthalpy_at_298_K_kJ_per_mol": {"ωB97M-V": 358.9, "PBE0-D3(BJ)": 350.0, "r²SCAN-D4": 349.2, "ωB97M(2)": 364.8, "CCSD(T)": 357.8}, "agreement": "The 5 values agree on its sign. They span 16 kJ/mol, or 4% of ωB97M-V's.", "its_parts_kJ_per_mol": {"ωB97M-V electronic energy": 371.9, "spin–orbit shift": -7.1, "PBE0-D3(BJ) zero-point energy": -10.2, "heating to 298 K": 4.4}, "PBE0-D3(BJ)_entropy_at_298_K_J_per_mol_K": 112, "ωB97M-V_Gibbs_energy_at_1_bar_kJ_per_mol": {"298 K": 326, "500 K": 303, "700 K": 279}, "D3(BJ)_dispersion's_part_of_PBE0's_value_kJ_per_mol": 3.5}, "the_broken_bond_in_PBE0-D3(BJ)": {"ligand": "NH2", "distances_Å": {"Ga–N": 1.865}, "bond_order": 1.1, "relaxed_force_constant_N_per_m": 282, "ligand's_intrinsic_charge_e": -0.38, "ligand's_Bader_charge_e": -0.61, "electronic_energy_to_part_the_unrelaxed_fragments_kJ_per_mol": 364, "their_relaxation_afterwards_kJ_per_mol": {"the rest": 0, "the ligand": -3}}, "ceilings_on_the_rate": {"method": "A rough ceiling, as no path was searched: the equilibrium constant, times the rate at which the two products would rejoin if every collision of hard spheres 5 Å across did so, and at most kT/h. A barrier to rejoining, a change of spin or the need to line up makes the real rate lower, perhaps by powers of ten. It's the forward rate alone, in the high-pressure limit, so a small molecule at a reactor's pressure can be far slower, and a surface far faster. The rates aren't checked against measurements, and an error of 10 kJ/mol changes one 8-fold at 300 °C. The methods share their entropies, whose error can be tenfold too, and isn't in the spread.", "200 °C": {"log10_of_the_rate_per_s": {"ωB97M-V": -23.7, "PBE0-D3(BJ)": -22.7, "r²SCAN-D4": -22.6, "ωB97M(2)": -24.4, "CCSD(T)": -23.6}, "spread_across_methods_in_powers_of_ten": 1.7, "in_ωB97M-V": {"set_by": "the products' parting", "ΔH_kJ_per_mol": 360, "log10_of_the_prefactor_of_exp(−ΔH/RT)_per_s": 16.0}}, "300 °C": {"log10_of_the_rate_per_s": {"ωB97M-V": -16.8, "PBE0-D3(BJ)": -16.0, "r²SCAN-D4": -15.9, "ωB97M(2)": -17.4, "CCSD(T)": -16.7}, "spread_across_methods_in_powers_of_ten": 1.4, "in_ωB97M-V": {"set_by": "the products' parting", "ΔH_kJ_per_mol": 361, "log10_of_the_prefactor_of_exp(−ΔH/RT)_per_s": 16.0}}, "400 °C": {"log10_of_the_rate_per_s": {"ωB97M-V": -12.0, "PBE0-D3(BJ)": -11.3, "r²SCAN-D4": -11.2, "ωB97M(2)": -12.4, "CCSD(T)": -11.9}, "spread_across_methods_in_powers_of_ten": 1.2, "in_ωB97M-V": {"set_by": "the products' parting", "ΔH_kJ_per_mol": 361, "log10_of_the_prefactor_of_exp(−ΔH/RT)_per_s": 16.0}}}, "species": [{"species": "Ga(NH2)", "name": "amidogallium", "formula": "H2GaN", "spin": "singlet", "spins_tried": ["singlet", "triplet"], "starts_relaxed": {"by the learned potential": 22, "by DFT, until clearly higher": 6}, "in_PBE0-D3(BJ)": {"bonds_to_the_centre": [{"ligand": "NH2", "count": 1, "distances_Å": {"Ga–N": 1.865}, "bond_order": 1.1, "relaxed_force_constant_N_per_m": 282, "ligand's_intrinsic_charge_e": -0.38}], "centre's_charge_e": {"intrinsic": 0.38, "Bader": 0.61}, "dipole_moment_D": 0.69, "highest_filled_level_eV": -6.7, "orbital_gap_eV": 5.47, "zero_point_energy_kJ_per_mol": 60.6, "entropy_at_298_K_J_per_mol_K": 252, "strongest_harmonic_infrared_bands_[cm⁻¹,km/mol]": [[310, 201], [605, 130], [1534, 23], [3657, 12]], "atoms_Å": "Ga 0.000 0.000 0.000; N 1.589 -0.707 -0.673; H 2.479 -0.229 -0.694; H 1.695 -1.629 -1.073"}}, {"species": "Ga", "name": "gallium atom", "formula": "Ga", "spin": "doublet", "⟨S²⟩_in_ωB97M-V": 0.753, "spins_tried": ["doublet", "quartet"], "in_PBE0-D3(BJ)": {"centre's_intrinsic_spin_population": 1.0, "dipole_moment_D": 0.0, "highest_filled_level_eV": -3.76, "orbital_gap_eV": 1.87, "zero_point_energy_kJ_per_mol": 0.0, "entropy_at_298_K_J_per_mol_K": 169, "atoms_Å": "Ga 0.000 0.000 0.000"}}, {"species": "NH2", "name": "aminyl radical", "formula": "H2N", "smiles": "[NH2]", "spin": "doublet", "⟨S²⟩_in_ωB97M-V": 0.753}], "run_times": ["search over shapes, conformers and spins, with the learned potential OrbMol-v2, 2 runs (3 to 4 atoms): 12 to 13 s each on 4 vCPUs (AMD EPYC).", "PBE0-D3(BJ) relaxations and vibrations, in the DFT code, 3 runs (1 to 4 atoms): 8 to 87 s each on 4 vCPUs (AMD EPYC).", "single points in four functionals, with PBE0's charges and bond orders, in the DFT code, 3 runs (1 to 4 atoms): 12 to 33 s each on 4 vCPUs (AMD EPYC).", "CCSD(T) in a triple-zeta basis, and MP2 in a quadruple-zeta one, in the DFT code, 3 runs (1 to 4 atoms): 6 to 11 s each on 4 vCPUs (AMD EPYC).", "PBE0-D3(BJ) single points of the two unrelaxed fragments, in the DFT code (1 atoms): 7 s on 4 vCPUs (AMD EPYC)."]}